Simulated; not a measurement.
{"formula": "Ba2Cu2CoO2S2", "space_group": "I4/mmm", "property": "orbital make-up of the electronic states", "method": {"name": "r²SCAN, with Löwdin's projections of the states", "program": "our DFT code", "known_error": "In our tests on 61 crystals, our DFT code and VASP agreed within 0.05 eV on a centre and 1 point on a share nine times in ten, but another choice of orbitals often changes a share by 10 to 60% of itself, and typically moves a centre by 0.1 eV, or by 0.3 for an early metal's d and 0.7 for a metal's p."}, "notes": ["Our DFT code projects the states on free atoms' orbitals, made orthogonal by Löwdin's method, and our own script averages over energy, so counts and shares are approximate.", "A shell's centre is the mean energy of the middle 80% of its filled states, over all its element's atoms, and its marks are the means around their 10% and 90% points. Its count includes its share of the bonds, so a formally empty shell has one too.", "What a shell has below the lowest energy that is counted, as in the 2s bands of N, O and F, is left out, so its count can be short.", "Energies are from the valence-band top, and states are counted down to −12 eV, or −17 for Ba 5p. A shell may have gaps between its marks, so its centre is a mean and needn't be a level. Weight in a distant band can pull a mark far out, and the centre too.", "The shares of the highest filled and the lowest empty state are means over any states that are degenerate with them. Those within 0.3 eV can differ, since a flatter band nearby can outweigh that state.", "The rest of the states lies in shells that aren't named, such as most elements' outer s, or in no orbital, as between the atoms. Most metals' empty p shells aren't projected on, so their neighbours' counts and shares take in part of that weight.", "The empty d shell of Ba is projected on for the shares, and not for the counts.", "The d shell of Ba is wide enough to take in part of the neighbours' states, so its weight in the filled states can be too high.", "These states are calculated without spin–orbit coupling, which would split Ba 5p.", "The remaining notes are on the crystal's structure and ground state.", "r²SCAN can choose the wrong magnetic order, or give one to a crystal that really has none.", "r²SCAN puts the magnetic metals Cr, Fe and Co too low in energy beside many of their compounds, so this crystal's energy above the hull may be too high."], "caution": "The crystal's structure or ground state is in some doubt; see the notes after the results.", "values": {"filled_shells": {"Ba 5p": {"electrons_per_atom": 5.9, "centre_eV": -12.65, "lower_mark_eV": -13.4, "upper_mark_eV": -11.6}, "Cu 3d": {"electrons_per_atom": 9.8, "centre_eV": -2.02, "lower_mark_eV": -3.8, "upper_mark_eV": -0.8}, "Co 3d": {"electrons_per_atom": 7.2, "centre_eV": -2.97, "lower_mark_eV": -5.4, "upper_mark_eV": -0.8}, "O 2p": {"electrons_per_atom": 5.2, "centre_eV": -3.65, "lower_mark_eV": -5.7, "upper_mark_eV": -1.7}, "S 3p": {"electrons_per_atom": 5.1, "centre_eV": -3.76, "lower_mark_eV": -5.5, "upper_mark_eV": -0.7}}, "shares_within_0.3_eV_of_the_valence_band_top_percent": {"Cu 3d": 49, "S 3p": 44, "Ba 5d": 3, "O 2p": 1, "the rest": 2}, "shares_within_0.3_eV_of_the_conduction_band_bottom_percent": {"Co 3d": 80, "O 2p": 7, "Ba 5d": 5, "S 3p": 2, "Cu 3d": 1, "the rest": 5}, "shares_of_the_highest_filled_state_percent": {"S 3p": 49, "Cu 3d": 47, "O 2p": 1, "Ba 5d": 1, "the rest": 2}, "shares_of_the_lowest_empty_state_percent": {"Co 3d": 74, "O 2p": 7, "Ba 5d": 5, "S 3p": 1, "the rest": 13}}, "structure": {"cell": {"a": 4.006, "c": 19.366}, "sites": [["Ba", "4e", 0, 0, 0.4036], ["Cu", "4d", 0, 0.5, 0.25], ["Co", "2a", 0, 0, 0], ["O", "4c", 0, 0.5, 0], ["S", "4e", 0, 0, 0.1812]], "relaxed_in": "r²SCAN", "starting_structure": "a calculated one from the Materials Project"}, "ground_state": {"method": "r²SCAN", "program": "our DFT code", "energy_above_hull_meV_per_atom": 90, "magnetic_order": "antiferromagnetic"}, "notes_on_the_results": {"notes": ["The highest energy at which Ba 5p holds most of the states is −12.06 eV, and the next band begins 5.05 eV above that.", "The remaining notes are on the crystal's structure and ground state.", "In its magnetic order, a distortion strains the crystal by up to 0.9%, which is averaged out in the structure that is given.", "Without a U, the gap in r²SCAN of a compound with moments on an open d shell can be several times too narrow."]}, "run_times": {"this_property": ["Our DFT code, r²SCAN single point with density of states, 2 runs (18 atoms, 180 k-points, 10×10×10 k-mesh for the density of states, spin-polarised): 92 to 98 s each on 16 vCPUs (AMD EPYC).", "Of these, the runs added for the analysis of the shells (methods run: r²SCAN) used 26 vCPU-minutes.", "Of these, the runs added for the analysis of the band edges (methods run: r²SCAN) used 25 vCPU-minutes.", "A calculation may also rest on runs that weren't added for it."]}}